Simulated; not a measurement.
{"property": "binding of a point defect to a dislocation", "host": "AlSb", "host_structure": "zinc-blende", "dislocation": "90° Shockley partial", "burgers_vector": "1/6⟨112⟩, 2.52 Å long", "line": "⟨110⟩", "glide_plane": "{111}", "core": "Al core", "form": "glide set, with the double-period reconstruction", "defect": "C in place of Sb", "series": ["Substitutes for Sb, and its vacancy, at the 90° Shockley partial (Al core; double period) in AlSb, by defect", "C in place of Sb at the dislocations of AlSb, by dislocation"], "definition": "The defect's energy in the perfect crystal less that at its best place found at the core, each over the same cell without it, so that a positive value means attraction. The defect is defined by the atoms added and removed, and may take any shape. The main value has the Fermi level at the middle of each method's own gap, and on each side the charge that HSE06 makes stable there, among those found. The cores' own bands keep their filling.", "cell": "A periodic cell of 576 atoms, 17.5 Å long along the line, has two straight dislocations of opposite sign, joined by a ribbon of intrinsic stacking fault. Each lies 21 Å from the nearest other, and the cell was strained to cancel its mean stress, except along the line. The two cores are chemically unlike, and can carry opposite charges, which shifts each one's electrostatic potential. One dislocation takes the defect.", "method": "Plane-wave PAW DFT in our DFT code, at 0 K, with no vibrations or spin–orbit coupling. Every run has a cutoff of 330 eV (the middle of its fade, and below the program's default for many elements), with our DFT code's larger frozen core for Sb, and Gaussian smearing of 0.01 eV. r²SCAN relaxed the structures, at its own lattice. The values in HSE06 and a dielectric-dependent r²SCAN hybrid (9.7% exact exchange, which is 1/ε∞ in r²SCAN) are single points on those. Each supercell's energy follows our DFT code's search for lower electronic states, magnetic ones included. The reference is a perfect supercell of 576 atoms with the same length along the line. Forces are under 0.02 eV/Å, at the k-point (¼, ¼, ¼). Charged cells have Kumagai and Oba's correction, with r²SCAN's static permittivity (a mean of 11.6), and the two cells are aligned by the potential at the atoms farthest from the cores. A charge counts only where our own test finds its carriers bound to the defect, and not spread through the cell or along a core. A carrier that only a hybrid's own relaxation would trap is missed.", "search": "At the core the learned potential PET-MAD made 64 relaxations, from unlike sites and from random leaps. At each charge of the main search another learned potential relaxed 44 starts. DFT relaxed 26 structures: the lowest of those and some sites picked for their strain or bonding, and at other charges its own lowest and some with a bond opened. The perfect crystal was searched likewise, with 4 in DFT.", "known_errors": "This kind of calculation missed its small check against measurements. In Si, r²SCAN binds neutral O 44% and neutral B 90% more strongly than measured, and neutral Au 53% more weakly, though measurements average over sites. A weaker check of sites, mostly against images of nitride alloys, passed with 9 of 10: in eight cases in GaN, AlN and diamond (four from one experiment) r²SCAN puts the solute on the observed side of the core, as its size alone would, and in GaN it picks the dislocation that gathers more Al, but not the one that gathers more Mg. Binding energies in other hosts, and the charge levels, are unchecked. In 15 repeats, a cell with 1.8 times the atoms changed r²SCAN's binding by 0.025 eV (3%) on average, and by up to 0.08 eV (20%) for a charged dopant in GaAs. In 5, a longer line changed it by 0.016 eV (1%) on average. In 29 random cases, two searches from different seeds, one twice as wide and neither with exchanges of atoms, gave main values within 0.05 eV in 25. For a vacancy and an interstitial in SiC they differed by 0.6 and 0.7 eV (19 and 66%). In 6 cases the energy at some charge differed by over 0.1 eV, so the other charges and the levels are less sure. On 67 bindings in 14 semiconductors, r²SCAN in VASP differed by 0.024 eV (2%) on average, and at most by 0.18 eV (43%), for Cu in InP. That leaves out five in which VASP ended in another spin state, and those in which it gave no value. In 58 tests of r²SCAN, PBEsol and RPBE on small cells, these settings gave forces within 0.5% of those at 600 eV with the default cores.", "doubts": ["A charged defect's binding here includes the electrostatic potential of a charged line, which depends on the distance to the other core, and in a real crystal on its screening.", "Some of these results are doubtful; see the notes after them."], "charge": {"at_the_core": -1, "in_the_perfect_crystal": -1}, "binding_energy_eV": {"r²SCAN": 0.27, "HSE06": 0.29, "dielectric-dependent r²SCAN hybrid": 0.28}, "agreement": "All find attraction. They span 0.02 eV, or 7% of their mean size.", "by_charge": {"+3": {"r²SCAN at the core": "4 Al at 1.95–2.04 Å, 0.0 μB, but not stable while the clean core is neutral, so the core itself may hold these carriers", "r²SCAN in the perfect crystal": "not calculated"}, "+2": {"r²SCAN at the core": "4 Al at 1.96–2.04 Å, 1.0 μB, but not stable while the clean core is neutral, so the core itself may hold these carriers", "r²SCAN in the perfect crystal": "not calculated"}, "+1": {"r²SCAN at the core": "4 Al at 1.96–2.04 Å, 0.0 μB", "r²SCAN in the perfect crystal": "leaves holes in a band"}, "0": {"r²SCAN at the core": "4 Al at 2.00–2.02 Å, 1.0 μB", "r²SCAN in the perfect crystal": "leaves holes in a band"}, "−1": {"r²SCAN at the core": "4 Al at 2.00–2.04 Å, 0.0 μB", "r²SCAN in the perfect crystal": "4 Al at 2.04–2.05 Å, 0.0 μB", "binding_eV": {"r²SCAN": 0.27, "HSE06": 0.29}}}, "charge_levels": {"about": "Transitions between the charges that count, in eV above the perfect crystal's valence edge, so with no shallow, hydrogen-like ones. HSE06 has only the charges that r²SCAN makes stable, or nearly so, in or near its gap, at the core or in the crystal. The core's are given only within the window in which the clean core stays neutral, as judged by the clean array's bands and by opening a bond to trap two carriers.", "r²SCAN": {"crystal's_gap": 1.52, "in_the_perfect_crystal": "none found", "window": [0.31, 0.85], "at_the_core": {"+1/0": 0.56, "0/−1": 0.56}, "binding_eV_with_the_Fermi_level_at_the_window's_ends": [0.77, 0.27]}, "HSE06": {"crystal's_gap": 1.79, "in_the_perfect_crystal": "none found", "window": [0.37, 1.15], "at_the_core": {"+1/−1": 0.75}, "binding_eV_with_the_Fermi_level_at_the_window's_ends": [1.06, 0.29]}}, "by_place": {"about": "r²SCAN's binding at each unlike place that it relaxed, with the charge −1 there and in the perfect crystal. It leaves out 2 where the defect didn't hold that charge or the other dislocation changed, which may be lower.", "columns": ["x from the core's middle (Å)", "y", "the clean site's volume (% over the crystal's)", "nearest atoms", "binding (eV)"], "rows": [[-3.7, 3.0, -2.5, "4 Al at 2.00–2.04 Å", 0.27], [3.6, 3.0, -3.3, "4 Al at 1.99–2.04 Å", 0.25], [12.5, 10.0, 0.1, "4 Al at 2.04 Å", 0.01, "between the dislocations"], [-0.1, 2.9, -1.5, "4 Al at 2.00–2.06 Å", -0.02], [-2.6, -4.2, 7.0, "4 Al at 2.07–2.13 Å", -1.26]]}, "structures_in_r²SCAN": {"about": "Of the main states. Atoms are given in Å from the guest, with z along the line, and at the core y normal to {111}. The crystal's nearest neighbours are 2.68 Å apart. A Löwdin charge depends on its basis, and suits only a comparison of the two places.", "clean_core": {"period_ang": 8.74, "in_8.74_ang_of_line": {"rings_of_3_4_5_or_7_atoms": {"5": 4, "7": 8}, "atoms_without_their_four_usual_neighbours": {"Al bonded to 1 Al and 3 Sb": 4}}, "shortest_and_longest_bonds_ang": {"Al–Sb": [2.62, 2.8], "Al–Al": [2.6, 2.6]}, "least_and_greatest_bond_angle_deg": [91, 136]}, "at_the_core": {"ang_from_the_core's_middle": 4.7, "side": "the extra half-plane's (compressed)", "clean_site's_Voronoi_volume_percent_over_the_crystal's": -2.5, "clean_site's_neighbours": {"Al": 4}, "electron's_potential_energy_at_the_clean_site_over_the_far_atoms'_eV": 0.45, "nearest_atoms": "4 Al at 2.00–2.04 Å", "ang_off_its_site": 0.08, "host_atoms_that_moved_over_0.3_bonds": 0, "Lowdin_charge_e": -1.04, "moment_added_to_the_cell_muB": 0.0, "charge_correction_eV": 0.05, "atoms": ["C 0.00 0.00 0.00", "Al -0.94 0.60 1.66", "Al -0.93 0.57 -1.68", "Al 1.90 0.64 -0.06", "Al 0.41 -1.99 0.23", "Al 2.76 -2.49 1.32", "Sb 3.52 -0.02 2.00", "Sb -0.58 -3.54 -1.93", "Sb 2.35 3.34 -0.10", "Sb -3.52 -0.15 -2.11", "Sb -1.27 3.29 2.10", "Sb -3.53 -0.15 2.09", "Sb -1.27 3.27 -2.16", "Sb 3.49 -0.14 -2.21", "Sb -0.02 -0.15 4.17", "Sb -0.03 -0.16 -4.22", "Sb -0.87 -3.60 2.13", "Al -3.19 -2.82 -2.13"]}, "in_the_perfect_crystal": {"nearest_atoms": "4 Al at 2.04–2.05 Å", "ang_off_its_site": 0.0, "host_atoms_that_moved_over_0.3_bonds": 0, "Lowdin_charge_e": -1.01, "moment_added_to_the_cell_muB": 0.0, "charge_correction_eV": 0.05, "atoms": ["C 0.00 0.00 0.00", "Al 0.00 -2.04 0.00", "Al 1.92 0.68 0.00", "Al -0.96 0.68 1.67", "Al -0.96 0.68 -1.67", "Sb 1.20 -3.43 2.08", "Sb 3.63 0.01 2.08", "Sb 1.20 -3.43 -2.08", "Sb -1.21 3.40 2.11", "Sb -2.40 -3.43 0.00", "Sb -3.61 0.01 2.11", "Sb -3.61 0.01 -2.11", "Sb 3.63 0.01 -2.08", "Sb 2.43 3.41 0.00", "Sb -1.21 3.40 -2.11", "Sb -0.02 0.02 4.21", "Sb -0.02 0.02 -4.21"]}}, "notes_on_the_results": {"doubts": ["At the main charge, a state 0.08 eV lower in r²SCAN was set aside, as the other dislocation's bonds had changed in it."]}, "run_times": ["r²SCAN relaxation of the host alone in the dipole's cell, with a search for lower electronic states, in our DFT code (576 atoms): 659 s on 32 vCPUs (AMD EPYC).", "a search of a defect's sites and shapes, with the learned potential PET-MAD, 2 runs (576 atoms): 257 to 283 s each on 16 vCPUs (AMD EPYC).", "r²SCAN relaxation of the defect in the dipole's cell, with a search for lower electronic states, in our DFT code, 26 runs (576 atoms): 37 to 270 s each on one H100.", "relaxations with a learned potential, and not DFT, 8 runs (576 atoms): 6 to 11 s each on one shared H100.", "r²SCAN relaxation of the host after the guest has left, in the dipole's cell, with a search for lower electronic states, in our DFT code, 5 runs (576 atoms): 39 to 58 s each on one H100.", "HSE06 single point of the defect in the dipole's cell, with a search for lower electronic states, in our DFT code, 5 runs (576 atoms): 64 to 75 s each on one H100.", "HSE06 single point of the host alone in the dipole's cell, with a search for lower electronic states, in our DFT code (576 atoms): 63 s on one H100.", "r²SCAN relaxation of carriers that the clean core traps, in the dipole's cell, with a search for lower electronic states, in our DFT code, 2 runs (576 atoms): 35 to 84 s each on one H100.", "HSE06 single point of carriers that the clean core traps, in the dipole's cell, with a search for lower electronic states, in our DFT code (576 atoms): 69 s on one H100.", "dielectric-dependent r²SCAN hybrid single point of the defect in the dipole's cell, with a search for lower electronic states, in our DFT code (576 atoms): 91 s on one H100.", "dielectric-dependent r²SCAN hybrid single point of the host alone in the dipole's cell, with a search for lower electronic states, in our DFT code (576 atoms): 90 s on one H100.", "r²SCAN relaxation of the host alone in the perfect supercell, with a search for lower electronic states, in our DFT code (576 atoms): 31 s on one H100.", "r²SCAN relaxation of the defect in the perfect supercell, with a search for lower electronic states, in our DFT code, 4 runs (576 atoms): 34 to 42 s each on one H100.", "HSE06 single point of the defect in the perfect supercell, with a search for lower electronic states, in our DFT code (576 atoms): 71 s on one H100.", "HSE06 single point of the host alone in the perfect supercell, with a search for lower electronic states, in our DFT code (576 atoms): 67 s on one H100.", "dielectric-dependent r²SCAN hybrid single point of the defect in the perfect supercell, with a search for lower electronic states, in our DFT code (576 atoms): 94 s on one H100.", "dielectric-dependent r²SCAN hybrid single point of the host alone in the perfect supercell, with a search for lower electronic states, in our DFT code (576 atoms): 93 s on one H100."]}